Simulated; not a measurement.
{"formula": "Ag7Te2Se2", "space_group": "Cm", "property": "Bader charges", "method": {"name": "r²SCAN, with Bader's analysis of the density", "program": "our DFT code", "known_error": "In our tests on over 100 crystals, our DFT code's and VASP's mean charges of an element differed by 0.01 e in the median, and by about 0.3 e at most, in perchlorates, where our DFT code's match a calculation with all the electrons."}, "notes": ["Sites are numbered by element in the order of the structure's list, and are given only where an element's atoms differ by 0.05 e or more.", "A Bader charge is not an oxidation state: in a salt it's usually smaller, and in an alloy it also counts how the atoms share the space.", "Our own script averages the atoms' charges, and gives any maximum of the density on a bond between two like atoms of a non-metal or metalloid to those atoms.", "Electrons between the atoms, as in an electride, count as an atom's unless the density has a maximum there.", "The values leave out spin–orbit coupling."], "values": {"mean_charges_e": {"Ag": 0.23, "Te": -0.28, "Se": -0.52}, "charges_of_unlike_sites_e": {"Ag1": 0.27, "Ag2": 0.15, "Ag3": 0.24, "Ag4": 0.25, "Ag5": 0.23, "Se1": -0.55, "Se2": -0.49}, "mean_basin_volumes_Å3": {"Ag": 21.1, "Te": 32.1, "Se": 26.6}}, "structure": {"cell": {"a": 9.354, "b": 8.956, "c": 6.345, "beta": 93.26}, "sites": [["Ag", "2a", 0, 0, 0], ["Ag", "2a", 0.1104, 0, 0.5808], ["Ag", "2a", 0.4443, 0, 0.6213], ["Ag", "4b", 0.3156, 0.2617, 0.1086], ["Ag", "4b", 0.3442, 0.3216, 0.6298], ["Te", "4b", 0.0593, 0.2677, 0.3753], ["Se", "2a", 0.2727, 0, 0.9344], ["Se", "2a", 0.719, 0, 0.8921]], "relaxed_in": "r²SCAN", "starting_structure": "a calculated one from the Alexandria database"}, "ground_state": {"method": "r²SCAN", "program": "our DFT code", "energy_above_hull_meV_per_atom": 38, "magnetic_order": "none"}, "run_times": {"this_property": ["Our DFT code, r²SCAN single point with Bader charges (11 atoms, 360 k-points): 23 s on 16 vCPUs (AMD EPYC)."]}}